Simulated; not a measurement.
{"step": "Ru(Cp)* → Ru* + (Cp)*", "abbreviations": {"Cp": "cyclopentadienyl, C5H5"}, "face": "Ru(10-11)", "about": "Part of a network of reactions for the thermal atomic layer deposition of Ru on itself. The slab was cut from the crystal at rev-vdW-DF2's lattice (a = 2.711, c = 4.276 Å), and is 6.5 Å thick, with its lowest 50% of atoms held. In rev-vdW-DF2 its surface energy is 10% above that of the lowest face that was tried, (0001). In rev-vdW-DF2's tests of this slab with Cl, CO and an adatom, a finer k-mesh than the energies' moved an energy of adsorption by up to 0.02 eV (1.0%), a wider cell (where the site was the same) by 0.008 eV (0.4%), and more held layers by 0.09 eV (4.8%), where the percentages are of those energies' mean size.", "method": "Plane-wave PAW DFT in our DFT code. rev-vdW-DF2 made the structures and vibrations, from starts that learned potentials proposed, and r²SCAN+rVV10, optB88-vdW and RPBE are single points on those structures. optB88-vdW is close kin to rev-vdW-DF2, so their agreement shows little, and RPBE has no dispersion, so it binds large fragments too weakly. A star marks what is adsorbed. Each fragment is alone in its cell on a clean face, where a film that grows is crowded and rough. Energies are electronic, with no zero-point energy unless they say so. The slab is Ru56, with its lowest 28 atoms held, in a cell of 0.93 nm² by 22.5 Å, with a dipole correction. Its k-mesh is 2×2 shifted for structures and 3×3 for energies, which are extrapolated from a Gaussian smearing of 0.2 eV. Each energy had a search for lower electronic states. rev-vdW-DF2's also tested for a magnet, and the other methods have spin only where it found one. Wavenumbers are with the slab held still, so by the reduced mass the stretch of a bond to one of its atoms is too low, by up to about half where that atom is much the lighter. Reactants and products are each at their lowest found, and apart, from runs that aren't among those timed here. Atoms count as bonded within 1.22 times the sum of their covalent radii plus 0.1 Å, and hollows of different stacking aren't told apart.", "search": "The learned potential PET-MAD began 64 scans, and refined the lowest. Another learned potential climbed from 32 copies of the lowest tops. DFT tried 4 of the lowest paths, and a lower one may exist. Moves between sites and conformers are taken to be faster than the step. One calculator jumped between all these structures, which is the likely cause of any warning on its trajectory's energy.", "known_errors": ["Against 15 barriers of small molecules on Ru, Rh, Ir and NiAl, derived from measurements (three are those of functionals that match molecular beams, one of them RPBE), the mean absolute error was 0.41 eV (46% of the mean size) in rev-vdW-DF2, 0.50 (55%) in r²SCAN+rVV10, 0.35 (39%) in optB88-vdW and 0.16 (18%) in RPBE. On average rev-vdW-DF2 put the 7 from the gas 0.56 eV (77%) too low, the 5 splittings on the surface 0.29 eV (31%) too low and the 3 recombinations 0.28 eV (22%) too high. In rev-vdW-DF2, 29 differences between them of over 0.2 eV (0.87 on average) were 58% off, and 86% had the right sign. So rev-vdW-DF2 missed our pass mark (0.2 eV and 25%, with differences under 50% off and 85% right in sign). RPBE met it. Trends between faces are barely tested. No measured case had a halogen, a precursor or a large ligand, or was on Mo or a silicide.", "In all 26 whole reactions that were checked against tabulated enthalpies (of metal halides, carbonyls and RuO₄), all four methods put the way from the gaseous precursor to the film too far uphill, by a mean 1.6 to 1.9 eV a molecule (47% to 57% of the mean size). Their spread doesn't show this error, and how it's shared among the steps is unknown.", "A random 162 steps were searched again on PET-MAD alone, about three times as hard and from another seed. In rev-vdW-DF2 its top was over 0.1 eV lower (about 14% of a typical barrier) in 24, and that much higher in 11. Only 10 of the lower ones were converged saddles that lead to the products, and those were at most 0.5 eV lower.", "As a test of the program alone, VASP made r²SCAN+rVV10 single points on the same structures for 1099 steps of smaller fragments without spin. Its barriers differed from our DFT code's by a mean 0.004 eV (0.6% of their mean size), and by at most 0.03."], "outcome": "The top is a saddle that was converged on DFT's forces, with a negative curvature along its mode. DFT relaxations from its two sides gave the structures before and after it. Those could stop at 0.05 eV/Å, so either may be a shelf and no true minimum. It's the highest point of a path of several stages, not all of which DFT followed.", "top_above_the_reactants_eV": {"optB88-vdW": 0.83, "RPBE": 1.37}, "reaction_energy_eV": {"rev-vdW-DF2": -0.21, "r²SCAN+rVV10": -0.23, "optB88-vdW": -0.03, "RPBE": 0.5, "range": "0.73 eV, 301% of their mean size (0.20 eV without RPBE)", "signs": "differ, but only by RPBE's"}, "rates": {"about": "By transition-state theory, at kT/h over the highest in free energy of the top and the two sides, with no tunnelling, diffusion or count of equivalent paths. Where two fragments meet, a constant is per site, and is to be multiplied by both coverages. The adsorbate's atoms vibrate harmonically on a rigid slab, with imaginary modes and those under 50 cm⁻¹ raised to that, which understates the entropy of what is loosely bound.", "°C": [200, 300, 400], "forward": {"rev-vdW-DF2_zero_point_change_to_the_top_eV": -0.08, "rev-vdW-DF2_prefactor_over_the_top_at_300_°C_per_s": "5.0e+11", "log10_rate_constant_per_s": {"rev-vdW-DF2": [4.6, 5.9, 6.8], "r²SCAN+rVV10": [4.7, 5.9, 6.8], "optB88-vdW": [3.7, 5.1, 6.1], "RPBE": [-2.0, 0.4, 2.1], "range": [6.7, 5.5, 4.7], "range_without_RPBE": [1.0, 0.8, 0.7]}}, "backward": {"rev-vdW-DF2_zero_point_change_to_the_top_eV": 0.04, "rev-vdW-DF2_prefactor_over_the_top_at_300_°C_per_s": "9.8e+12", "log10_rate_constant_per_s": {"rev-vdW-DF2": [2.5, 4.3, 5.6], "r²SCAN+rVV10": [2.2, 4.1, 5.5], "optB88-vdW": [3.4, 5.1, 6.3], "RPBE": [3.4, 5.1, 6.3], "range": [1.2, 1.0, 0.8], "range_without_RPBE": [1.2, 1.0, 0.8]}}}, "in_rev-vdW-DF2": {"apart": {"Ru(Cp)*": "Ru to 4 Ru", "Ru*": "Ru to 4 Ru", "(Cp)*": "C to 1 Ru (×3); C to 2 Ru (×2)"}, "along_the_path": {"before": {"eV_against_the_top_on_the_structures_mesh": -0.59, "parting_Ru1–C10_Å": 2.07, "bonded": "Ru to 4 Ru; C to 1 Ru (×4)"}, "top": {"eV_against_the_top_on_the_structures_mesh": 0.0, "parting_Ru1–C10_Å": 2.92, "bonded": "Ru to 3 Ru; C to 1 Ru (×5)"}, "after": {"eV_against_the_top_on_the_structures_mesh": -0.01, "parting_Ru1–C10_Å": 3.14, "bonded": "Ru to 3 Ru; C to 1 Ru (×5)"}}, "at_the_top": {"bonds_to_the_slab_Å": {"Ru1–Ru(s)": [2.34, 2.34, 2.5], "C2–Ru(s)": [2.28], "C4–Ru(s)": [2.14], "C6–Ru(s)": [2.28], "C8–Ru(s)": [2.27], "C10–Ru(s)": [2.27]}, "own_bonds_Å": {"C2–C4": 1.48, "C4–C6": 1.47, "C6–C8": 1.44, "C2–C10": 1.44, "C8–C10": 1.47}, "bader_charge_e": -0.44, "bader_charges_e": {"Ru1": -0.01, "C2": -0.13, "C4": -0.12, "C6": -0.13, "C8": -0.15, "C10": -0.15}, "work_function_eV": {"clean": 5.2, "with_it": 4.18}, "d_band_centre_of_the_bonded_atoms_when_clean_eV": -1.38, "largest_move_of_a_slab_atom_Å": 0.17, "wavenumbers_cm-1": "9 68 92 117 122 220 261 305 346 537 583 716 724 748 749 778 864 872 907 937 966 1022 1029 1215 1253 1275 1321 1335 3002 3041 3053 3074 3076", "structure_Å": "Ru1 0.00 0.00 1.52; C2 -4.05 -1.18 2.04; H3 -4.44 -2.15 2.37; C4 -4.91 0.00 1.86; H5 -5.93 -0.01 2.28; C6 -4.05 1.18 2.03; H7 -4.44 2.14 2.37; C8 -2.71 0.74 2.31; H9 -1.99 1.34 2.87; C10 -2.71 -0.74 2.32; H11 -1.99 -1.34 2.88; Ru(s) -0.18 1.48 -0.29; Ru(s) -0.18 -1.49 -0.28; Ru(s) 2.02 0.00 0.05; Ru(s) -2.79 -1.41 0.15; Ru(s) -5.09 -0.01 -0.27; Ru(s) -2.79 1.41 0.15"}}, "doubts": ["Some of these results are doubtful; see the notes after them."], "notes_on_the_results": {"doubts": ["On a rigid slab the saddle has no imaginary mode, so its lowest one is left out of the rates."]}, "run_times": ["a search for a fragment's poses with the learned potential PET-MAD (67 atoms): 665 s on 16 vCPUs (Intel Xeon).", "a search for a step's saddles with the learned potential PET-MAD (67 atoms): 2,291 s on 16 vCPUs (AMD EPYC).", "rev-vdW-DF2 search for a saddle and its ends in our DFT code, with the learned potential PET-MAD choosing the steps, 2 runs (67 atoms): 932 to 1,962 s each on 16 vCPUs (AMD EPYC, Intel Xeon).", "rev-vdW-DF2 relaxation of a slab in our DFT code (56 atoms): 27 s on 16 vCPUs (AMD EPYC).", "rev-vdW-DF2 single point on a slab in our DFT code, with a search for lower electronic states, 3 runs (56 to 67 atoms): 19 to 835 s each on 16 vCPUs (AMD EPYC, Intel Xeon).", "r²SCAN+rVV10 single point on a slab in our DFT code, with a search for lower electronic states, 2 runs (56 to 67 atoms): 134 to 220 s each on 16 vCPUs (AMD EPYC).", "optB88-vdW single point on a slab in our DFT code, with a search for lower electronic states, 2 runs (56 to 67 atoms): 45 to 75 s each on 16 vCPUs (AMD EPYC, Intel Xeon).", "RPBE single point on a slab in our DFT code, with a search for lower electronic states, 2 runs (56 to 67 atoms): 46 to 65 s each on 16 vCPUs (Intel Xeon).", "searches for saddles and their ends with a learned potential, and not DFT (67 atoms): 31 s on one shared H100.", "rev-vdW-DF2 force constants of an adsorbate by finite differences in our DFT code, 2 runs (67 atoms): 560 to 605 s each on 16 vCPUs (AMD EPYC, Intel Xeon)."]}